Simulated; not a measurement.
{"formula": "BaYbCu2P2", "space_group": "P-3m1", "property": "relaxed structure and formation energy", "method": {"name": "r²SCAN", "program": "dft", "known_error": "On compounds other than oxides and halides in our tests, it missed measured formation enthalpies by 0.06 eV per atom and volumes by 1.6% on average. Its competing phases and elements may have used any of our builds. Put on one zero, their energies agreed within 0.13 meV per atom in nine of ten, but about one magnetic run in fifty ended in another state."}, "notes": ["A learned potential took the relaxation's first steps, and DFT finished it. No distortion of lower symmetry was looked for, except any that an order of spins or orbitals brings, so the crystal may be unstable against one.", "The hull is built from a list of measured and predicted phases of these elements, in the same method. Most of those were relaxed by a learned potential and then loosely by DFT, which in a few left the potential's cell as it was.", "In our tests the cohesive energies of 22 transition metals missed by 0.4 eV per atom on average, and a compound carries its elements' errors in proportion.", "The states at the Fermi level are averaged over about 0.1 eV.", "The formation energy is relative to bcc Ba, fcc Yb, fcc Cu and black P (measured enthalpies usually start from red P or else from white P, which lies higher).", "Our list of phases has no other structure of this formula, so none was compared.", "r²SCAN binds trivalent Yb too weakly, by about 0.6 eV for each Yb atom beyond its usual error, and divalent YbCl₂ by 0.4, in our tests against measurement."], "caution": "Some of these results are doubtful; see the notes after them.", "structure": {"cell": {"a": 4.057, "c": 8.509}, "sites": [["Ba", "1a", 0, 0, 0], ["Yb", "1b", 0, 0, 0.5], ["Cu", "2d", "1/3", "2/3", 0.2811], ["P", "2d", "1/3", "2/3", 0.7174]], "relaxed_in": "r²SCAN", "before_relaxation": {"source": "a calculated one from the Open Quantum Materials Database", "space_group": "P-3m1", "cell": {"a": 4.119, "c": 8.313}, "sites": [["Ba", "1a", 0, 0, 0], ["Yb", "1b", 0, 0, 0.5], ["Cu", "2d", "1/3", "2/3", 0.2879], ["P", "2d", "1/3", "2/3", 0.7209]]}}, "values": {"formation_energy_eV_per_atom": -0.972, "energy_above_hull_meV_per_atom": 0, "cohesive_energy_eV_per_atom": 4.08, "band_gap_eV": 0.0, "states_at_fermi_level_per_eV_per_atom": 0.7, "unenhanced_sommerfeld_coefficient_mJ_per_K2_per_mol_of_atoms": 1.66, "density_g_per_cm3": 6.84, "volume_Å3_per_atom": 20.21, "magnetic_order": "antiferromagnetic", "kind_of_order_is_decided_in_this_method": false, "net_moment_μB_per_formula_unit": 0.0, "formation_energy_with_spin_orbit_eV_per_atom": -0.977, "band_gap_with_spin_orbit_eV": 0.0, "states_at_fermi_level_with_spin_orbit_per_eV_per_atom": null, "dimensions_of_bonding": 3, "is_polar": false, "nearest_neighbours_Å": {"Cu–P": 2.34, "Yb–P": 2.98, "Ba–Cu": 3.35}, "neighbours": {"Ba": "6 Cu at 3.35 Å, 6 P at 3.36 Å and 6 Ba at 4.06 Å", "Yb": "6 P at 2.98 Å and 6 Cu at 2.99 Å [YbP₆ octahedron, angles 86 to 94°]", "Cu": "3 P at 2.34 Å, 3 Yb at 2.99 Å and 3 Ba at 3.35 Å [CuP₃ trigonal plane]", "P": "3 Cu at 2.34 Å, 3 Yb at 2.98 Å and 3 Ba at 3.36 Å"}, "lowest_mixture_of_other_formulas": [{"formula": "BaCuP", "space_group": "P6_3/mmc", "share_of_atoms": 0.5, "formation_energy_eV_per_atom": -0.886, "structure_is_from": "the Materials Project"}, {"formula": "YbCuP", "space_group": "P6_3/mmc", "share_of_atoms": 0.5, "formation_energy_eV_per_atom": -1.046, "structure_is_by_analogy": true}], "energy_above_that_mixture_meV_per_atom": -6}, "notes_on_the_results": {"notes": ["The values with spin–orbit coupling rest on a further run, with no atom moved and the spins started along c. All the others leave it out. The states vary steeply with energy near the Fermi level, so their average can be far from the density at that level itself.", "Through its 6 P, Ba shares faces with 2 Yb, edges with 6 Ba and 6 Cu, and corners with 12 Yb and 6 Cu. Through its 6 P, Yb shares faces with 2 Ba, edges with 6 Yb and 6 Cu, and corners with 12 Ba and 6 Cu. Through its 3 P, Cu shares edges with 3 Ba and 3 Yb, and corners with 3 Ba, 3 Yb and 6 Cu (Cu–P–Cu 120°).", "The relaxed crystal is itself among the listed phases, one from OQMD.", "The magnetic order is undecided, since the lowest states are too close to rank with confidence. DFT often gives a metal weak moments that the real one lacks, so this one's may not be real.", "It has no gap, as the valence and conduction bands overlap, by at least 0.57 eV. r²SCAN puts ytterbium's filled 4f states too high, which often closes a gap. In that functional the crystal's electrons nearly fill whole bands, so the real one may well be a semiconductor.", "Its moment on Yb probably comes from its 4f states lying too high, since divalent Yb has none."]}, "run_times": {"relaxation_and_ground_state": ["The learned potential PET-MAD, first guess at the structure, which DFT may not use (6 atoms): 15 s on 4 vCPUs (AMD EPYC).", "r²SCAN single point, 2 runs (6 atoms): 9 s (300 k-points, light settings) and 12 s (72 k-points, spin-polarised) on 4 vCPUs (Intel Xeon).", "r²SCAN single point, 3 runs (12 atoms, spin-polarised): from 12 s (200 k-points, light settings) to 39 s (432 k-points) on 16 vCPUs (Intel Xeon), summing to 77 s.", "r²SCAN relaxation (6 atoms, 405 k-points, spin-polarised, 7 steps): 60 s on 16 vCPUs (Intel Xeon).", "r²SCAN single point, 5 runs (spin-polarised): from 64 s (6 atoms, 300 k-points, light settings) to 4.9 min (6 atoms, 864 k-points) on 4 vCPUs (Intel Xeon), summing to 13 min.", "r²SCAN single point with band energies (12 atoms, 432 k-points, bands at 282 k-points, spin-polarised): 67 s on 16 vCPUs (Intel Xeon).", "r²SCAN single point with density of states (12 atoms, 80 k-points, 640-point k-mesh for the density of states, spin-polarised): 20 s on 16 vCPUs (AMD EPYC).", "r²SCAN+SOC single point with density of states (12 atoms, 80 k-points, 640-point k-mesh for the density of states): 75 s on 16 vCPUs (AMD EPYC).", "Together these used 2.3 vCPU-hours."]}}